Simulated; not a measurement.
{"material": "amorphous SiO₂/largely crystalline HfO₂ with an oxide layer of 50% Al and 50% Eu", "family": "dipole layers between amorphous silica and largely crystalline hafnia", "design": {"dopant": "Eu", "codopant": "Al", "share": 50}, "added_cations_1e14_per_cm2": {"Al": 3.63, "Eu": 3.63}, "method": "Learned potentials made this structure. NEP89 quenched the two films, and PET-MAD relaxed them, and then, with every mass set to 25 u, melted the middle of the stack at 5000 K, held it at 3200 K for 4.5 ps, cooled it to 1400 K in 9 ps and then to 100 K, and relaxed it. r²SCAN in VASP at 420 eV (PAW, Γ point, dipole correction) then relaxed it for up to 12 steps, towards 0.12 eV/Å. Atoms tagged 0 stayed where the potentials put them, and those tagged 2 moved as one body. A threshold shift is the vacuum step of a blank, which is the same stack with a layer of HfO₂, less this stack's. The learned potential is poor for open 4f shells, so it melted Y in place of Eu, and only the DFT relaxation tells the two apart. There Eu is trivalent, with its 4f electrons held in the core, so their levels are left out of the gap. Our DFT code has no PAW file of Eu, Gd or Yb with 4f in the core, so VASP calculated these cells. The undoped ones are our DFT code's.", "check_against_measurements": "This method missed its check: for six elements, differences between mean shifts were 0.32 V off, where 0.25 was allowed and predicting no change gives 0.44. That supports a large change's direction, and not its size. The other quantities are unchecked. Measured with Al alone, in other stacks: +40 mV for each 10¹⁴/cm² (Suarez-Segovia et al., IEEE Electron Device Letters), and +0.12 V for 0.56 nm of its oxide (Zheng et al., IEEE Transactions on Electron Devices, 2022). No measured shift was compared for Eu.", "limits": "There is no silicon channel, gate metal or fixed charge, and the layer was put at the interface by hand. The potentials have no explicit long-range electrostatics. PET-MAD's energies favour large dipoles more than r²SCAN's do, so it probably exaggerates differences between layers. The slab's free faces can set its gap. The melt's height is fixed by an assumed volume for each oxide, which the added thickness mostly repeats.", "note": "This is one small glass. Its step scatters from glass to glass by 0.6 to 1.2 V, depending on the layer, so only the mean of many is a prediction. A state's shares are of its weight inside VASP's PAW spheres, and another division would give other shares.", "zero_of_the_shifts": "The blank only adds HfO₂ to HfO₂, which should shift nothing, yet its vacuum step lies 0.26 ± 0.05 V from that of the stack with no layer, for an unknown cause. So the zero of these shifts is unsure by about that much, and those from the blank were mostly more negative than the measured ones. This layer's mean shift is negative from the blank and positive from the stack with no layer, so the calculation doesn't show which way it moves a threshold.", "threshold_shift_of_all_cells_V": {"mean": -0.202, "standard_error": 0.072, "cells": 128, "mean_from_the_stack_with_no_layer": 0.062}, "r2SCAN": {"vacuum_step_hafnia_less_silica_eV": -2.626, "slab_gap_eV": 2.96, "highest_filled_state_shares": {"O": 0.92, "Si": 0.01, "Hf": 0.0, "Al": 0.0, "Eu": 0.07}, "lowest_empty_state_shares": {"O": 0.13, "Si": 0.0, "Hf": 0.87, "Al": 0.0, "Eu": 0.0}, "threshold_shift_V": 1.038, "largest_force_left_eV_per_angstrom": 0.087, "dopants": {"Al": {"effective_coordination_number": 4.59, "oxygen_bond_angstrom": 1.845, "share_of_its_oxygens_on_Si": 0.2, "share_of_its_oxygens_on_Hf": 0.73}, "Eu": {"effective_coordination_number": 4.82, "oxygen_bond_angstrom": 2.293, "share_of_its_oxygens_on_Si": 0.35, "share_of_its_oxygens_on_Hf": 0.65}}, "Si_O_Si_bridges": 44, "oxygens_on_one_Si": 8, "O_O_bonds": 0}, "structure_from_the_learned_potentials": {"cell_angstrom": [10.5, 10.5, 29.0], "elements": "O Si O O Si O O O O O O O Si Si O O Si Si O O Si O O O O O O Si Si O Si Si O Si Si Si O Si O O O Si Si O O O O O Si Si O O Si Si O O O O O O Si O O O O Si O O O O Si O O O O Hf O O Hf O O O O O O O Hf O O O O O O Hf O O O O Hf O O O Hf Hf O O Hf Hf O O O O O O O O Hf O Hf O Hf Hf O Hf O Hf O Hf O Hf Hf O Hf O O Hf O Hf Hf O O Hf O Hf O Al O Eu O O O O Eu O Al O O O O O Al Al Eu Eu", "tags": "11101010001001110000010010011111101100010101111100010010000101001011001012222211221111222121212211221211112221111112122212222121211121212221121111111111111111111111", "positions_angstrom": [[2.199, 5.274, 10.073], [2.114, 7.915, 12.038], [8.265, 2.187, 11.972], [10.174, 3.996, 5.36], [2.669, 1.692, 13.547], [6.128, 1.006, 5.838], [5.533, 1.488, 10.272], [4.032, 7.667, 8.461], [0.287, 7.834, 7.676], [8.171, 8.088, 8.025], [5.576, 10.179, 13.062], [9.475, 1.37, 5.751], [5.433, 10.312, 6.732], [3.019, 3.972, 9.571], [9.872, 8.53, 10.003], [9.025, 10.182, 11.8], [9.619, 8.668, 8.426], [2.504, 10.096, 6.994], [2.319, 4.42, 5.738], [2.261, 8.677, 6.192], [0.765, 8.012, 6.132], [7.001, 6.985, 10.126], [1.303, 0.606, 6.621], [10.314, 9.224, 5.521], [8.577, 7.705, 12.211], [5.412, 8.695, 6.415], [7.575, 3.194, 5.662], [1.426, 5.31, 11.512], [4.849, 9.043, 12.208], [4.207, 3.624, 10.628], [7.14, 6.96, 11.741], [8.922, 1.114, 11.037], [10.147, 3.94, 9.89], [4.936, 7.294, 7.157], [4.612, 2.227, 11.399], [0.706, 2.875, 10.515], [6.409, 2.52, 7.964], [6.594, 1.3, 9.026], [6.242, 6.45, 7.604], [1.984, 2.706, 9.529], [8.523, 5.543, 8.584], [9.701, 8.743, 11.593], [10.264, 0.127, 6.405], [8.052, 1.038, 9.647], [10.483, 1.467, 10.702], [0.627, 8.551, 12.411], [5.811, 7.71, 12.291], [3.296, 8.75, 12.828], [9.132, 2.937, 6.068], [0.816, 5.0, 5.992], [6.099, 10.469, 8.215], [2.251, 8.091, 10.44], [6.217, 2.586, 6.339], [9.75, 4.507, 8.458], [2.369, 6.345, 12.374], [9.269, 3.171, 7.673], [0.504, 5.069, 7.59], [4.152, 6.164, 6.281], [0.719, 6.55, 5.428], [4.509, 9.282, 10.593], [3.755, 4.588, 6.511], [2.385, 3.106, 14.272], [2.544, 9.824, 8.586], [3.454, 4.271, 8.075], [10.462, 5.949, 11.616], [7.463, 6.754, 8.597], [5.418, 2.396, 12.8], [3.704, 0.874, 14.58], [3.888, 0.28, 6.591], [4.923, 3.544, 6.013], [3.388, 8.75, 9.509], [9.679, 10.195, 7.868], [10.188, 2.543, 17.634], [2.546, 2.574, 21.62], [10.321, 2.566, 21.815], [3.95, 7.816, 22.11], [2.579, 0.817, 23.571], [7.83, 0.818, 23.571], [7.325, 6.076, 16.389], [3.826, 0.837, 19.882], [10.314, 6.062, 21.819], [7.824, 4.317, 23.586], [0.776, 0.558, 16.336], [6.13, 5.722, 18.68], [6.03, 2.574, 17.744], [1.286, 0.849, 13.76], [9.197, 4.313, 22.11], [2.574, 4.314, 23.58], [0.14, 0.811, 23.63], [1.209, 4.17, 19.38], [2.538, 6.06, 21.623], [0.802, 6.499, 18.32], [7.788, 6.06, 21.625], [7.847, 6.017, 19.579], [7.797, 2.576, 21.624], [10.321, 9.561, 21.811], [9.048, 0.643, 19.882], [3.398, 9.824, 17.7], [1.288, 2.565, 23.202], [7.827, 7.814, 23.576], [0.588, 9.161, 18.787], [5.386, 7.82, 23.64], [9.521, 5.82, 13.418], [1.55, 6.476, 16.039], [0.444, 8.106, 16.29], [9.014, 4.507, 19.865], [3.95, 4.317, 22.11], [6.539, 2.568, 23.207], [5.067, 9.565, 21.818], [3.512, 2.588, 17.803], [6.246, 10.066, 18.576], [8.729, 7.814, 20.018], [8.178, 4.099, 16.851], [3.795, 4.337, 19.893], [3.345, 5.8, 17.688], [0.136, 7.814, 23.635], [4.856, 4.311, 17.836], [5.39, 0.817, 23.632], [9.202, 7.812, 22.107], [5.383, 4.317, 23.639], [10.138, 0.584, 17.916], [3.956, 0.819, 22.106], [2.575, 7.814, 23.577], [6.534, 6.066, 23.21], [5.072, 2.569, 21.817], [10.081, 4.452, 17.976], [5.064, 6.068, 21.824], [2.356, 9.72, 19.456], [2.545, 9.564, 21.622], [2.37, 5.911, 19.461], [7.899, 9.649, 19.598], [0.678, 6.27, 14.343], [1.287, 9.561, 23.202], [3.099, 7.763, 15.734], [7.797, 9.564, 21.623], [2.427, 2.587, 19.511], [0.133, 4.312, 23.636], [9.207, 0.813, 22.105], [6.537, 9.566, 23.204], [5.554, 5.134, 16.19], [0.818, 4.584, 16.426], [1.283, 6.061, 23.206], [3.331, 7.811, 19.716], [4.781, 0.891, 17.823], [1.243, 3.692, 11.847], [7.153, 9.805, 16.858], [6.582, 8.027, 16.722], [7.309, 3.462, 13.226], [7.439, 5.499, 12.354], [5.685, 0.117, 16.131], [8.204, 6.491, 14.792], [8.869, 6.426, 17.812], [1.985, 9.748, 15.169], [8.77, 9.216, 17.765], [5.479, 1.005, 14.265], [9.41, 3.928, 14.007], [6.726, 2.196, 14.963], [3.224, 1.558, 11.987], [1.266, 1.008, 19.292], [8.192, 0.891, 16.91], [7.406, 2.472, 16.579], [10.145, 7.904, 17.872], [4.456, 7.804, 17.346], [0.496, 2.716, 15.141]]}, "structure_after_r2SCAN": {"cell_angstrom": [10.5, 10.5, 29.0], "elements": "O Si O O Si O O O O O O O Si Si O O Si Si O O Si O O O O O O Si Si O Si Si O Si Si Si O Si O O O Si Si O O O O O Si Si O O Si Si O O O O O O Si O O O O Si O O O O Si O O O O Hf O O Hf O O O O O O O Hf O O O O O O Hf O O O O Hf O O O Hf Hf O O Hf Hf O O O O O O O O Hf O Hf O Hf Hf O Hf O Hf O Hf O Hf Hf O Hf O O Hf O Hf Hf O O Hf O Hf O Al O Eu O O O O Eu O Al O O O O O Al Al Eu Eu", "tags": "11101010001001110000010010011111101100010101111100010010000101001011001012222211221111222121212211221211112221111112122212222121211121212221121111111111111111111111", "positions_angstrom": [[2.123, 5.291, 10.06], [2.064, 7.905, 12.018], [8.201, 2.196, 12.009], [10.174, 3.996, 5.36], [2.464, 1.84, 13.41], [6.128, 1.006, 5.838], [5.485, 1.505, 10.242], [4.032, 7.667, 8.461], [0.287, 7.834, 7.676], [8.171, 8.088, 8.025], [5.43, 10.228, 13.099], [9.475, 1.37, 5.751], [5.433, 10.312, 6.732], [2.955, 4.002, 9.545], [9.865, 8.56, 10.011], [8.988, 10.207, 11.835], [9.619, 8.668, 8.426], [2.504, 10.096, 6.994], [2.319, 4.42, 5.738], [2.261, 8.677, 6.192], [0.765, 8.012, 6.132], [6.942, 7.071, 10.089], [1.303, 0.606, 6.621], [10.314, 9.224, 5.521], [8.508, 7.756, 12.181], [5.412, 8.695, 6.415], [7.575, 3.194, 5.662], [1.333, 5.325, 11.488], [4.757, 9.089, 12.213], [4.147, 3.656, 10.598], [7.053, 7.044, 11.691], [8.881, 1.139, 11.07], [10.1, 3.944, 9.902], [4.936, 7.294, 7.157], [4.487, 2.221, 11.314], [0.659, 2.873, 10.505], [6.409, 2.52, 7.964], [6.594, 1.3, 9.026], [6.242, 6.45, 7.604], [1.924, 2.732, 9.502], [8.523, 5.543, 8.584], [9.662, 8.78, 11.582], [10.264, 0.127, 6.405], [8.031, 1.039, 9.677], [10.436, 1.474, 10.714], [0.592, 8.609, 12.425], [5.751, 7.778, 12.298], [3.219, 8.752, 12.811], [9.132, 2.937, 6.068], [0.816, 5.0, 5.992], [6.099, 10.469, 8.215], [2.217, 8.074, 10.426], [6.217, 2.586, 6.339], [9.75, 4.507, 8.458], [2.278, 6.339, 12.373], [9.269, 3.171, 7.673], [0.504, 5.069, 7.59], [4.152, 6.164, 6.281], [0.719, 6.55, 5.428], [4.45, 9.316, 10.596], [3.755, 4.588, 6.511], [2.269, 3.242, 14.191], [2.544, 9.824, 8.586], [3.454, 4.271, 8.075], [10.374, 5.985, 11.576], [7.463, 6.754, 8.597], [5.216, 2.38, 12.753], [3.394, 0.929, 14.447], [3.888, 0.28, 6.591], [4.923, 3.544, 6.013], [3.362, 8.742, 9.5], [9.679, 10.195, 7.868], [9.788, 2.741, 17.519], [2.03, 2.818, 21.428], [9.804, 2.81, 21.622], [3.434, 8.059, 21.918], [2.062, 1.061, 23.379], [7.314, 1.062, 23.379], [6.941, 6.263, 16.21], [3.361, 1.088, 19.72], [9.798, 6.306, 21.627], [7.308, 4.561, 23.394], [0.286, 0.695, 16.146], [5.654, 5.956, 18.544], [5.581, 2.788, 17.668], [1.01, 1.098, 13.545], [8.681, 4.557, 21.918], [2.058, 4.558, 23.388], [-0.377, 1.055, 23.438], [0.76, 4.402, 19.244], [2.021, 6.304, 21.431], [0.36, 6.739, 18.21], [7.271, 6.304, 21.432], [7.388, 6.248, 19.392], [7.28, 2.82, 21.432], [9.804, 9.805, 21.619], [8.594, 0.87, 19.733], [2.964, 10.063, 17.573], [0.771, 2.809, 23.01], [7.31, 8.057, 23.383], [0.15, 9.377, 18.611], [4.869, 8.064, 23.448], [9.335, 5.911, 13.321], [1.181, 6.668, 15.99], [-0.005, 8.253, 16.121], [8.549, 4.749, 19.718], [3.434, 4.561, 21.918], [6.022, 2.812, 23.015], [4.55, 9.809, 21.626], [3.059, 2.802, 17.625], [5.762, 10.205, 18.437], [8.228, 8.05, 19.856], [7.745, 4.312, 16.788], [3.32, 4.552, 19.731], [2.898, 6.009, 17.537], [-0.381, 8.058, 23.443], [4.418, 4.531, 17.671], [4.874, 1.061, 23.44], [8.686, 8.055, 21.915], [4.867, 4.561, 23.447], [9.712, 0.782, 17.766], [3.44, 1.062, 21.914], [2.058, 8.057, 23.385], [6.018, 6.31, 23.018], [4.555, 2.813, 21.625], [9.646, 4.639, 17.85], [4.547, 6.312, 21.632], [1.902, 9.951, 19.281], [2.028, 9.808, 21.43], [1.92, 6.134, 19.3], [7.446, 9.886, 19.424], [0.462, 6.411, 14.244], [0.77, 9.805, 23.01], [2.688, 7.962, 15.623], [7.28, 9.808, 21.431], [1.962, 2.818, 19.32], [-0.384, 4.556, 23.444], [8.691, 1.057, 21.913], [6.02, 9.809, 23.012], [5.151, 5.341, 16.058], [0.433, 4.797, 16.37], [0.766, 6.305, 23.014], [2.865, 8.04, 19.591], [4.33, 1.104, 17.673], [1.163, 3.712, 11.838], [6.753, 9.988, 16.721], [6.248, 8.217, 16.509], [7.096, 3.535, 13.156], [7.337, 5.563, 12.239], [5.285, 0.286, 16.037], [7.936, 6.533, 14.667], [8.435, 6.645, 17.665], [1.469, 9.837, 14.872], [8.346, 9.411, 17.626], [5.181, 1.102, 14.222], [9.214, 4.052, 13.935], [6.373, 2.354, 14.947], [3.055, 1.606, 11.866], [0.83, 1.221, 19.116], [7.744, 1.088, 16.899], [7.001, 2.678, 16.554], [9.704, 8.113, 17.702], [4.104, 8.05, 17.213], [0.286, 2.869, 15.036]]}, "run_times": ["melt and quench of 2 cells with the learned potential PET-MAD, 64 runs (164 atoms): 2,429 to 6,359 s each on 4 vCPUs (AMD EPYC, Intel Xeon).", "r²SCAN relaxation in VASP, 128 runs (164 atoms): 1,006 to 4,947 s each on 16 vCPUs (AMD EPYC, Intel Xeon).", "HSE06 single point in VASP, 4 runs (164 atoms): 1,212 to 1,855 s each on 16 vCPUs (AMD EPYC)."]}